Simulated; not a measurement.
{"fragment": "SiH2Cl", "formula": "SiH2Cl", "covered_by": "F*, 21 in the cell, or 16.9 a nm²", "face": "tetragonal WSi₂(112)", "about": "Part of a network of reactions for the thermal atomic layer deposition of WSi2 on itself. The slab was cut from the crystal at rev-vdW-DF2's lattice (a = 3.226, c = 7.858 Å), and is 8.4 Å thick, with its lowest 57% of atoms held and Si outermost. In rev-vdW-DF2 it had the lowest surface energy of 19 endings of 9 low-index faces that aren't polar, each in its smallest cell, at chemical potentials midway between those of the film's equilibria with its two neighbouring solids. In rev-vdW-DF2's tests of this slab with Cl, CO and an adatom, a finer k-mesh than the energies' moved an energy of adsorption by up to 0.005 eV (0.3%), a wider cell (where the site was the same) by 0.04 eV (2.4%), and more held layers by 0.09 eV (5.5%), where the percentages are of those energies' mean size. Its outer atoms shift off their symmetric places, in patterns that lie within 0.02 eV a cell of one another. The film is taken to be this form of the crystal, though it may grow in another, or be amorphous.", "method": "Plane-wave PAW DFT in our DFT code. rev-vdW-DF2 made the structures and vibrations, from starts that learned potentials proposed, and r²SCAN+rVV10, optB88-vdW and RPBE are single points on those structures. optB88-vdW is close kin to rev-vdW-DF2, so their agreement shows little. RPBE has no dispersion, so it binds large fragments too weakly, to the slab and to each other. A star marks what is adsorbed. Energies are electronic, with no zero-point energy unless they say so. PET-MAD ran with D3 dispersion. The slab is W24Si60, with its lowest 48 atoms held, in a cell of 1.24 nm² by 25 Å, with a dipole correction. Its k-mesh is 2×2 shifted for structures and 3×3 for energies, which are extrapolated from a Gaussian smearing of 0.2 eV. Each energy had a search for lower electronic states. rev-vdW-DF2's also tested for a magnet, and the other methods have spin only where it found one. In a bond or a structure the slab's atoms are marked (s) and the layer's (l), and z is from the slab's highest atom under the layer alone. Atoms count as bonded within 1.22 times the sum of their covalent radii plus 0.1 Å, and hollows of different stacking aren't told apart. Wavenumbers are with the slab held still, so by the reduced mass the stretch of a bond to one of its atoms is too low, by up to about half where that atom is much the lighter. The layer is held still too, so the stretch of a heavy atom's bond to one of its light atoms can be several times too low. The layer's copies are spectators, and whatever the equation names is added to them. Every structure has that same count, which stay whole on the slab but are arranged anew, and its energy is taken against the layer alone, as its own search arranged it, which needn't be the lowest way. What is added can squeeze the spectators into the rest of a small cell, which can cost more than on a wide face at this coverage. Only a metal atom that is added, bare or in a complex, may bond to spectators, and not if one of its ligands is their like. Any other bond to one counts as another species, and so as another step. Whether such a layer would form, or last at a process's temperature, isn't tested here.", "the_layer_alone_in_rev-vdW-DF2": {"copies_by_their_bonds": {"F to 1 Si": 13, "F to 1 Si and 1 W": 4, "F to 2 Si": 4}, "it_rebuilds_the_face": "It moves atoms of the slab by up to about 1.4 Å."}, "known_errors": ["Against 9 binding energies of H, O and small molecules on Ru, Rh and Ir, derived from measurements, the mean absolute error was 0.33 eV (29% of the mean size) in rev-vdW-DF2, 0.49 (43%) in r²SCAN+rVV10, 0.33 (29%) in optB88-vdW and 0.29 (25%) in RPBE. In rev-vdW-DF2, all of them were too strong. RPBE's error is mostly that of NH₃ and two alkanes, which it binds too weakly or not at all. In rev-vdW-DF2, 7 differences between them of over 0.2 eV (0.61 on average) were 25% off, and 100% had the right sign. So rev-vdW-DF2 missed our pass mark (0.2 eV and 25%, with differences under 50% off and 85% right in sign). Trends between faces are barely tested. No measured case had a halogen, a precursor or a large ligand, or was on Mo or a compound.", "That check is of clean faces. Among spectators only two values were checked, water's binding among O on Ru and CO's barrier to burning among O on Rh (with 0.44 of a layer, against the measured 0.5), and the mean absolute error was 0.18 eV (20% of the mean size) in rev-vdW-DF2, 0.33 (37%) in r²SCAN+rVV10, 0.18 (21%) in optB88-vdW and 0.27 (30%) in RPBE. These are too few for a pass.", "A lower arrangement may exist. A fragment that is no step's reactant has seldom had such a start.", "Of 161 random states and tops on covered faces, a search twice as long from another seed found one lower by over 0.1 eV for 29 (18%), by 1.12 eV at most, and only a higher one for 25. It found one for 1 of the 2 that had none.", "In 14 random cases with no spin in the narrower cells, VASP's r²SCAN+rVV10 gave the saddles' heights over their two ends within 0.008 eV of this program's on average (1.0% of their mean size), and 0.04 eV at worst."], "search": "The learned potential PET-MAD relaxed 124 starts, and then 64 changes to the lowest. Some were set aside, as one of the slab's atoms left its site (47 starts); it bonded to a spectator (14 starts); a spectator rose out of contact with the slab (8 starts). Another learned potential relaxed the lowest again. DFT relaxed 5 of the proposed structures.", "reaction": "SiH4(g) + HCl(g) → SiH2Cl* + 1.5 H2(g)", "its_energy_eV": {"covered": {"rev-vdW-DF2": -0.37, "r²SCAN+rVV10": -0.54, "optB88-vdW": -0.54, "RPBE": 0.49, "range": "1.03 eV, 212% of their mean size (0.17 eV without RPBE)", "signs": "differ, but only by RPBE's"}, "clean": {"rev-vdW-DF2": -1.7, "r²SCAN+rVV10": -1.8, "optB88-vdW": -1.76, "RPBE": -1.2}}, "rise_from_the_clean_face_eV": {"rev-vdW-DF2": 1.32, "r²SCAN+rVV10": 1.26, "optB88-vdW": 1.22, "RPBE": 1.69, "range": "0.47 eV, 34% of their mean size (0.10 eV without RPBE)", "signs": "agree"}, "in_rev-vdW-DF2": {"bonded": "Si to 1 Si", "bonded_on_the_clean_face": "Si to 1 Si", "bonds_to_the_slab_Å": {"Si1–Si(s)": [2.38]}, "own_bonds_Å": {"Si1–H2": 1.48, "Si1–H3": 1.49, "Si1–Cl4": 2.06}, "bader_charge_e": 0.35, "bader_charges_e": {"Si1": 2.28, "H2": -0.61, "H3": -0.6, "Cl4": -0.72}, "work_function_eV": {"the_layer_alone": 6.9, "with_it": 6.36}, "wavenumbers_cm-1": "34 54 110 113 299 472 531 676 780 889 2182 2208", "to_the_nearest_spectators_Å": ["Si1–F(l) 3.00", "Si1–F(l) 3.17", "Si1–F(l) 3.25"], "structure_Å": "Si1 0.00 0.00 2.06; H2 -1.00 -1.05 2.38; H3 -0.48 1.37 2.38; Cl4 1.78 -0.37 3.04; Si(s) 0.56 -0.08 -0.25; F(l) -2.45 0.55 0.42; F(l) 1.52 1.29 -0.40; F(l) 0.63 -2.82 0.56"}, "notes_on_the_results": {"doubts": ["SiH2Cl*, with the layer, moves an atom of the slab by about 1.14 Å, so it doesn't simply lie on the face as that was cut."]}, "run_times": ["a search for a fragment's layers with the learned potential PET-MAD (113 atoms): 4,293 s on 16 vCPUs (AMD EPYC).", "anneals by molecular dynamics, and relaxations with a learned potential, and not DFT (105 atoms): 107 s on one shared H100.", "relaxations with a learned potential, and not DFT, 2 runs (105 to 109 atoms): 1 to 2 s each on one shared H100.", "rev-vdW-DF2 relaxation of a slab in our DFT code, 10 runs (105 to 109 atoms): 83 to 183 s each on 16 vCPUs (AMD EPYC, Intel Xeon).", "rev-vdW-DF2 single point on a slab in our DFT code, with a search for lower electronic states, 5 runs (105 to 109 atoms): 22 to 425 s each on 16 vCPUs (AMD EPYC, Intel Xeon).", "a search for a fragment's poses with the learned potential PET-MAD (88 atoms): 281 s on 16 vCPUs (AMD EPYC).", "a search for a fragment's poses among spectators with the learned potential PET-MAD (109 atoms): 857 s on 16 vCPUs (AMD EPYC).", "r²SCAN+rVV10 single point on a slab in our DFT code, with a search for lower electronic states, 3 runs (105 to 109 atoms): 137 to 322 s each on 16 vCPUs (AMD EPYC, Intel Xeon).", "optB88-vdW single point on a slab in our DFT code, with a search for lower electronic states, 3 runs (105 to 109 atoms): 38 to 70 s each on 16 vCPUs (AMD EPYC, Intel Xeon).", "RPBE single point on a slab in our DFT code, with a search for lower electronic states, 3 runs (105 to 109 atoms): 42 to 81 s each on 16 vCPUs (AMD EPYC, Intel Xeon).", "rev-vdW-DF2 force constants of an adsorbate by finite differences in our DFT code (109 atoms): 1,018 s on 16 vCPUs (Intel Xeon)."]}